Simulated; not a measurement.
{"formula": "Ti2VCl6", "space_group": "C2/m", "property": "a calculation that gave no result", "of": {"calculation": "magnetocrystalline anisotropy", "settings": {"functional": "r2SCAN", "self-consistent": false}}, "method": {"name": "magnetocrystalline anisotropy, for the crystal as relaxed in r²SCAN+U+rVV10 (U = 1.4 eV on Ti and 1 eV on V)", "program": "dft"}, "notes": ["The remaining notes are on the crystal's structure and ground state.", "In our tests on five chlorides and bromides, the gap in r²SCAN with a U was up to 1.5 eV too narrow.", "r²SCAN+U+rVV10 can choose the wrong magnetic order, or give one to a crystal that really has none."], "caution": "The crystal's structure or ground state is in some doubt; see the notes after the results.", "structure": {"cell": {"a": 13.153, "b": 3.684, "c": 8.611, "beta": 104.17}, "sites": [["Ti", "4i", 0.3338, 0, 0.6689], ["V", "2a", 0, 0, 0], ["Cl", "4i", 0.0285, 0, 0.2975], ["Cl", "4i", 0.3033, 0, 0.3635], ["Cl", "4i", 0.3679, 0, 0.9745]], "relaxed_in": "r²SCAN+U+rVV10 (U = 1.4 eV on Ti and 1 eV on V)", "starting_structure": "a calculated one from the Alexandria database"}, "ground_state": {"method": "r²SCAN+U+rVV10", "program": "dft", "energy_above_hull_meV_per_atom": 1, "magnetic_order": "antiferromagnetic"}, "notes_on_the_results": {"notes": ["The anisotropy is not settled, since the spins' response to spin–orbit coupling comes out unstable. An unstable response may be the method's fault, or the calculated collinear order may be no minimum.", "The remaining notes are on the crystal's structure and ground state.", "The crystal's relaxation moved far from the starting structure."]}, "run_times": {"this_calculation": ["r²SCAN single point with force-theorem magnetic anisotropy, stopped by an error, 3 runs (18 atoms, 36 k-points, spin-polarised): 40 to 59 s each on 16 vCPUs, summing to 2.5 min."]}}